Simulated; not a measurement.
{"formula": "C18H16BrNO2", "space_group": "P-1", "property": "orbital make-up of the electronic states", "method": {"name": "r²SCAN+rVV10, with Löwdin's projections of the states", "program": "our DFT code", "known_error": "In our tests on 61 crystals, our DFT code and VASP agreed within 0.05 eV on a centre and 1 point on a share nine times in ten, but another choice of orbitals often changes a share by 10 to 60% of itself, and typically moves a centre by 0.1 eV, or by 0.3 for an early metal's d and 0.7 for a metal's p."}, "notes": ["Our DFT code projects the states on free atoms' orbitals, made orthogonal by Löwdin's method, and our own script averages over energy, so counts and shares are approximate.", "A shell's centre is the mean energy of the middle 80% of its filled states, over all its element's atoms, and its marks are the means around their 10% and 90% points. Its count includes its share of the bonds, so a formally empty shell has one too.", "What a shell has below the lowest energy that is counted, as in the 2s bands of N, O and F, is left out, so its count can be short.", "Energies are from the valence-band top, and states are counted down to −12 eV. A shell may have gaps between its marks, so its centre is a mean and needn't be a level. Weight in a distant band can pull a mark far out, and the centre too.", "The shares of the highest filled and the lowest empty state are means over any states that are degenerate with them. Those within 0.3 eV can differ, since a flatter band nearby can outweigh that state.", "The rest of the states lies in shells that aren't named, such as most elements' outer s, or in no orbital, as between the atoms.", "These states are calculated without spin–orbit coupling, which would split Br 4p.", "The remaining notes are on the crystal's structure and ground state.", "In a crystal of molecules, the gap in r²SCAN+rVV10 was typically 35 to 45% narrower than by G₀W₀ in our tests."], "structure": {"cell": {"a": 4.597, "b": 11.519, "c": 15.169, "alpha": 67.42, "beta": 83.16, "gamma": 85.88}, "sites": [["C", "2i", 0.0174, 0.4146, 0.2291], ["C", "2i", 0.0191, 0.0339, 0.3434], ["C", "2i", 0.0494, 0.9824, 0.2002], ["C", "2i", 0.1572, 0.1117, 0.7507], ["C", "2i", 0.1386, 0.0573, 0.248], ["C", "2i", 0.1676, 0.0057, 0.1049], ["C", "2i", 0.1842, 0.0575, 0.6111], ["C", "2i", 0.2342, 0.5143, 0.7403], ["C", "2i", 0.2725, 0.1311, 0.6587], ["C", "2i", 0.2956, 0.6133, 0.324], ["C", "2i", 0.3385, 0.1537, 0.1976], ["C", "2i", 0.363, 0.4055, 0.8037], ["C", "2i", 0.3504, 0.5571, 0.6443], ["C", "2i", 0.3549, 0.7162, 0.9506], ["C", "2i", 0.3592, 0.1008, 0.0576], ["C", "2i", 0.4046, 0.6576, 0.228], ["C", "2i", 0.4176, 0.5044, 0.3886], ["C", "2i", 0.444, 0.1772, 0.1036], ["H", "2i", 0.0522, 0.5601, 0.9082], ["H", "2i", 0.0417, 0.6831, 0.7506], ["H", "2i", 0.0881, 0.0908, 0.3796], ["H", "2i", 0.1001, 0.9475, 0.0695], ["H", "2i", 0.1326, 0.5631, 0.0935], ["H", "2i", 0.1142, 0.6621, 0.3488], ["H", "2i", 0.207, 0.4136, 0.2665], ["H", "2i", 0.2262, 0.1677, 0.7876], ["H", "2i", 0.2804, 0.0731, 0.5387], ["H", "2i", 0.2812, 0.3681, 0.8791], ["H", "2i", 0.308, 0.4241, 0.1107], ["H", "2i", 0.3073, 0.7405, 0.1765], ["H", "2i", 0.3315, 0.4667, 0.4634], ["H", "2i", 0.4345, 0.2024, 0.6225], ["H", "2i", 0.413, 0.2094, 0.2338], ["H", "2i", 0.4454, 0.1205, 0.9839], ["O", "2i", 0.2078, 0.7152, 0.0259], ["O", "2i", 0.3521, 0.6295, 0.9177], ["N", "2i", 0.1059, 0.465, 0.1249], ["Br", "2i", 0.1877, 0.7054, 0.553]], "relaxed_in": "r²SCAN+rVV10", "starting_structure": "a measured one from the Crystallography Open Database"}, "values": {"filled_shells": {"C 2p": {"electrons_per_atom": 2.8, "centre_eV": -4.78, "lower_mark_eV": -9.3, "upper_mark_eV": -1.1}, "H 1s": {"electrons_per_atom": 0.6, "centre_eV": -5.96, "lower_mark_eV": -9.6, "upper_mark_eV": -3.1}, "O 2p": {"electrons_per_atom": 4.7, "centre_eV": -2.89, "lower_mark_eV": -7.0, "upper_mark_eV": -0.7}, "N 2p": {"electrons_per_atom": 3.9, "centre_eV": -7.19, "lower_mark_eV": -9.2, "upper_mark_eV": -3.7}, "Br 4p": {"electrons_per_atom": 5.0, "centre_eV": -2.77, "lower_mark_eV": -5.8, "upper_mark_eV": -1.2}}, "shares_within_0.3_eV_of_the_valence_band_top_percent": {"C 2p": 95, "O 2p": 4, "the rest": 1}, "shares_within_0.3_eV_of_the_conduction_band_bottom_percent": {"C 2p": 89, "O 2p": 6, "H 1s": 1, "the rest": 4}, "shares_of_the_highest_filled_state_percent": {"C 2p": 95, "O 2p": 4, "the rest": 1}, "shares_of_the_lowest_empty_state_percent": {"C 2p": 90, "O 2p": 5, "H 1s": 1, "the rest": 4}}, "ground_state": {"method": "r²SCAN+rVV10", "program": "our DFT code", "energy_above_hull_meV_per_atom": 184, "magnetic_order": "none"}, "run_times": {"this_property": ["Our DFT code, r²SCAN+rVV10 single point with density of states (76 atoms, 54 k-points, 288-point k-mesh for the density of states): 2.6 min on 16 vCPUs (AMD EPYC)."]}}